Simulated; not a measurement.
{"formula": "BaO", "space_group": "Fm-3m", "property": "spin–orbit splittings at the band edges", "method": {"name": "r²SCAN with spin–orbit coupling", "program": "dft", "known_error": "In our tests on 11 semiconductors with no atom heavier than tellurium, r²SCAN's split-off energies were typically 5% under the measured ones (in Carrier and Wei, arXiv:cond-mat/0403409), while its gaps are usually too narrow, and its spin splittings have had only one test against measurement (Sakano et al., arXiv:1205.3005)."}, "notes": ["The bands, and so the gap, were made self-consistent with spin–orbit coupling, with no atom moved.", "The crystal has an inversion, which with time reversal keeps every level twofold, so no band's spins are split.", "The remaining notes are on the crystal's structure and ground state.", "The gap in r²SCAN is typically 20 to 30% too narrow, by our tests."], "values": {"r²SCAN_gap_without_the_coupling_eV": 2.38, "r²SCAN_gap_with_the_coupling_eV": 2.34, "valence_top_at": "X", "conduction_bottom_at": "X", "valence_split_off_energy_eV": 0.24, "valence_spin_splitting_meV": 0, "valence_spin_splitting_coefficient_α_eV_Å": 0, "conduction_spin_splitting_meV": 0, "conduction_spin_splitting_coefficient_α_eV_Å": 0}, "measured": ["Measured: band gap 3.9 eV.", "Measured: band gap 3.95 eV.", "Measured: band gap 4.0 eV (rocksalt)."], "structure": {"cell": {"a": 5.544}, "sites": [["Ba", "4a", 0, 0, 0], ["O", "4b", 0.5, 0.5, 0.5]], "relaxed_in": "r²SCAN", "starting_structure": "a measured one from the Crystallography Open Database"}, "ground_state": {"method": "r²SCAN", "program": "dft", "energy_above_hull_meV_per_atom": 0, "magnetic_order": "none"}, "notes_on_the_results": {"notes": ["Without the coupling, the valence edge at X has three levels within 231 meV. With it, the second pair of levels there lies 194 meV lower than the first, and the third 389 meV lower. That fits one threefold level which the crystal field has split, with a split-off energy of 241 meV, though the levels' orbitals weren't examined.", "Without the coupling, the conduction edge isn't a threefold level that lies clear of the other bands, so it gets no split-off energy."]}, "run_times": {"this_property": ["r²SCAN+SOC single point with band energies (2 atoms, 6×6×6 k-mesh, with a search for the band edges): 4 s on 4 vCPUs (Intel Xeon)."]}}